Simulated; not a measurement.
{"formula": "MoPd5Zn4", "space_group": "P4/mmm", "property": "plasma frequency and Fermi velocity", "method": {"name": "r²SCAN", "program": "The DFT code and BoltzTraP2 26.3.1", "known_error": "In our tests on 28 metals, its plasma frequencies missed the measured ones by 13% in the median and were mostly too high, most of all in the magnets Fe and FeSn, at 1.7 and 2.6 times the measured."}, "notes": ["BoltzTraP2 interpolated the bands from 3281 irreducible k-points. The sums over the Fermi surface are at 300 K, without spin–orbit coupling. The plasma frequency is Drude's, unscreened. All electrons are taken to have one mean free path λ, which isn't calculated. Correlations that make electrons heavier are left out.", "These are the figures of the magnetic order that is given, and can change much with that order."], "caution": "The crystal's structure or ground state is in some doubt; see the notes after the results.", "values": {"plasma_frequency_eV": 4.35, "rms_fermi_velocity_1e5_m_per_s": 5.75, "resistivity_times_mean_free_path_1e-16_ohm_m2": 16.7, "lowest_plasma_frequency_eV": 4.19, "highest_plasma_frequency_eV": 4.67, "resistivity_times_mean_free_path_along_best_axis_1e-16_ohm_m2": 15.0, "resistivity_times_mean_free_path_along_worst_axis_1e-16_ohm_m2": 17.7}, "structure": {"cell": {"a": 2.821, "c": 17.729}, "sites": [["Mo", "1a", 0, 0, 0], ["Pd", "1d", 0.5, 0.5, 0.5], ["Pd", "2h", 0.5, 0.5, 0.1097], ["Pd", "2h", 0.5, 0.5, 0.305], ["Zn", "2g", 0, 0, 0.2076], ["Zn", "2g", 0, 0, 0.4025]], "relaxed_in": "r²SCAN", "starting_structure": "a calculated one from the Alexandria database"}, "ground_state": {"method": "r²SCAN", "program": "dft", "energy_above_hull_meV_per_atom": 48, "magnetic_order": "antiferromagnetic"}, "notes_on_the_results": {"notes": ["The plasma frequency is 4.19 eV in the ab plane and 4.67 along c, with a root mean square of 4.35. On their own k-mesh, these sums have 0.31 states per eV and atom at the Fermi level.", "The resistivity times λ is 17.7 × 10⁻¹⁶ Ω m² in the ab plane and 15.0 along c, with a harmonic mean of 16.7.", "The remaining notes are on the crystal's structure and ground state.", "Only some starts reach its moments, and DFT often gives such a metal moments that the real one lacks, so this one's may not be real."]}, "run_times": {"this_property": ["r²SCAN single point with band energies, 24 runs (20 atoms, 324 k-points, spin-polarised): from 31 s (bands at 40 k-points) to 2.4 min (bands at 320 k-points) on 16 vCPUs (AMD EPYC), summing to 33 min.", "BoltzTraP2, band interpolation and Boltzmann transport, 5 runs (20 atoms, 20 bands): from 7 s (40 irreducible k-points) to 31 s (1,224 irreducible k-points) on 4 vCPUs (AMD EPYC), summing to 80 s.", "BoltzTraP2, band interpolation and Boltzmann transport (20 atoms, 20 bands, 3,281 irreducible k-points): 1.9 min on 32 vCPUs (AMD EPYC).", "Together these used 9.8 vCPU-hours."]}}